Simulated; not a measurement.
{"fragment": "CN", "formula": "CN", "face": "Mo₃Si(110)", "about": "Part of a network of reactions for the thermal atomic layer deposition of Mo3Si on itself. The slab was cut from the crystal at rev-vdW-DF2's lattice (a = 4.891 Å), and is 6.7 Å thick, with its lowest 44% of atoms held and Si outermost. In rev-vdW-DF2 it had the lowest surface energy of 15 endings of 5 low-index faces that aren't polar, each in its smallest cell, at chemical potentials midway between those of the film's equilibria with its two neighbouring solids. In rev-vdW-DF2's tests of this slab with Cl, CO and an adatom, a finer k-mesh than the energies' moved an energy of adsorption by up to 0.008 eV (0.5%), a wider cell (where the site was the same) by 0.005 eV (0.3%), and more held layers by 0.05 eV (3.1%), where the percentages are of those energies' mean size.", "method": "Plane-wave PAW DFT. rev-vdW-DF2 made the structures and vibrations, from starts that learned potentials proposed, and r²SCAN+rVV10, optB88-vdW and RPBE are single points on those structures. optB88-vdW is close kin to rev-vdW-DF2, so their agreement shows little, and RPBE has no dispersion, so it binds large fragments too weakly. A star marks what is adsorbed. Each fragment is alone in its cell on a clean face, where a film that grows is crowded and rough. Energies are electronic, with no zero-point energy unless they say so. The slab is Mo48Si24, with its lowest 32 atoms held, in a cell of 1.35 nm² by 22.5 Å, with a dipole correction. Its k-mesh is 2×2 shifted for structures and 3×3 shifted for energies, which are extrapolated from a Gaussian smearing of 0.2 eV. Each energy had a search for lower electronic states. rev-vdW-DF2's also tested for a magnet, and the other methods have spin only where it found one. Free molecules and solids were relaxed in rev-vdW-DF2 too, in cells and meshes of their own, and each method has one cutoff for them and the slab. Atoms count as bonded within 1.22 times the sum of their covalent radii plus 0.1 Å, and hollows of different stacking aren't told apart. Wavenumbers are with the slab held still, so by the reduced mass the stretch of a bond to one of its atoms is too low, by up to about half where that atom is much the lighter.", "search": "The learned potential PET-MAD relaxed 40 starts, which were made by docking it at random sites. It then tried 16 changes to the lowest. Another learned potential relaxed 48 more starts. DFT relaxed 5 of the proposed structures.", "known_errors": ["Against 9 binding energies of H, O and small molecules on Ru, Rh and Ir, derived from measurements, the mean absolute error was 0.33 eV (29% of the mean size) in rev-vdW-DF2, 0.49 (43%) in r²SCAN+rVV10, 0.33 (29%) in optB88-vdW and 0.29 (25%) in RPBE. In rev-vdW-DF2, all of them were too strong. RPBE's error is mostly that of NH₃ and two alkanes, which it binds too weakly or not at all. In rev-vdW-DF2, 7 differences between them of over 0.2 eV (0.61 on average) were 25% off, and 100% had the right sign. So rev-vdW-DF2 missed our pass mark (0.2 eV and 25%, with differences under 50% off and 85% right in sign). Trends between faces are barely tested. No measured case had a halogen, a precursor or a large ligand, or was on Mo or a compound.", "A random 75 early fragments were searched again, about three times as hard and from another seed. In rev-vdW-DF2 that found a state over 0.1 eV lower (3% of a mean formation energy) in 6 of them, by at most 0.8 eV. The larger ones among them had had about 50 to 65 starts on PET-MAD, where later ones have 112."], "formation_energy_eV": {"reaction": "CH4(g) + NH3(g) → CN* + 3.5 H2(g)", "rev-vdW-DF2": 2.5, "r²SCAN+rVV10": 2.87, "optB88-vdW": 2.47, "RPBE": 3.09, "range": "0.62 eV, 23% of their mean size (0.40 eV without RPBE)", "signs": "agree"}, "in_rev-vdW-DF2": {"bonded": "C to 2 Mo and 1 Si; N to 1 Mo and 1 Si", "bonds_to_the_slab_Å": {"C1–Mo(s)": [1.99, 2.4], "C1–Si(s)": [2.21], "N2–Si(s)": [1.93], "N2–Mo(s)": [2.28]}, "own_bonds_Å": {"C1–N2": 1.27}, "bader_charge_e": -1.32, "bader_charges_e": {"C1": 0.13, "N2": -1.44}, "work_function_eV": {"clean": 4.7, "with_it": 4.85}, "d_band_centre_of_the_bonded_atoms_when_clean_eV": -0.28, "largest_move_of_a_slab_atom_Å": 0.21, "wavenumbers_cm-1": "223 284 364 382 500 1426", "poses_and_their_eV_above_it_on_the_structures_mesh": [["C to 2 Mo and 1 Si; N to 1 Mo and 1 Si", 0.0], ["C to 1 Mo and 1 Si; N to 1 Mo", 0.0], ["C to 2 Mo; N to 1 Mo", 0.05], ["C to 1 Mo", 0.05], ["C to 2 Mo and 1 Si; N to 2 Mo and 1 Si", 0.26]], "structure_Å": "C1 0.00 0.00 0.98; N2 -0.96 -0.74 1.35; Mo(s) -1.85 0.16 -0.55; Mo(s) 1.25 0.44 -0.50; Si(s) -0.30 -1.98 0.03"}, "run_times": ["a search for a fragment's poses with the learned potential PET-MAD (74 atoms): 95 s on 16 vCPUs (AMD EPYC).", "relaxations with a learned potential, and not DFT (74 atoms): 2 s on one shared H100.", "rev-vdW-DF2 relaxation of a slab, 6 runs (72 to 74 atoms): 31 to 109 s each on 16 vCPUs (AMD EPYC, Intel Xeon).", "rev-vdW-DF2 single point on a slab, with a search for lower electronic states, 4 runs (72 to 74 atoms): 19 to 801 s each on 16 vCPUs (AMD EPYC, Intel Xeon).", "r²SCAN+rVV10 single point on a slab, with a search for lower electronic states, 2 runs (72 to 74 atoms): 95 to 546 s each on 16 vCPUs (AMD EPYC, Intel Xeon).", "optB88-vdW single point on a slab, with a search for lower electronic states, 2 runs (72 to 74 atoms): 30 to 112 s each on 16 vCPUs (AMD EPYC, Intel Xeon).", "RPBE single point on a slab, with a search for lower electronic states, 2 runs (72 to 74 atoms): 33 to 39 s each on 16 vCPUs (AMD EPYC).", "rev-vdW-DF2 force constants of an adsorbate by finite differences in the DFT code (74 atoms): 317 s on 16 vCPUs (AMD EPYC)."]}